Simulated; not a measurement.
{"formula": "Cs2CeCl6", "space_group": "P-3m1", "property": "Bader charges", "method": {"name": "r²SCAN+rVV10, with Bader's analysis of the density", "program": "our DFT code", "known_error": "In our tests on over 100 crystals, our DFT code's and VASP's mean charges of an element differed by 0.01 e in the median, and by about 0.3 e at most, in perchlorates, where our DFT code's match a calculation with all the electrons."}, "notes": ["A Bader charge is not an oxidation state: in a salt it's usually smaller, and in an alloy it also counts how the atoms share the space.", "Our own script averages the atoms' charges, and gives any maximum of the density on a bond between two like atoms of a non-metal or metalloid to those atoms.", "The remaining notes are on the crystal's structure and ground state.", "The gap of a halide in r²SCAN+rVV10 is typically 25 to 35% too narrow, by our tests."], "values": {"mean_charges_e": {"Cs": 0.88, "Ce": 2.2, "Cl": -0.66}, "mean_basin_volumes_Å3": {"Cs": 37.0, "Ce": 17.4, "Cl": 32.3}}, "structure": {"cell": {"a": 7.43, "c": 5.969}, "sites": [["Cs", "2d", "1/3", "2/3", 0.2633], ["Ce", "1a", 0, 0, 0], ["Cl", "6i", 0.1696, 0.8304, 0.757]], "relaxed_in": "r²SCAN+rVV10", "starting_structure": "a calculated one from the Materials Project"}, "ground_state": {"method": "r²SCAN+rVV10", "program": "our DFT code", "energy_above_hull_meV_per_atom": 0, "magnetic_order": "none"}, "run_times": {"this_property": ["Our DFT code, r²SCAN+rVV10 single point with Bader charges (9 atoms, 175 k-points): 43 s on 4 vCPUs (AMD EPYC)."]}}